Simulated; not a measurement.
{"formula": "Sc5S6", "space_group": "C2/m", "property": "dilute substitutional solute", "of": {"solute": "Cu"}, "method": {"name": "r²SCAN supercell, relaxed in a fixed cell and corrected for its strain", "program": "dft", "known_error": "In pure non-magnetic metals, plain r²SCAN missed 22 measured heats of solution by 0.13 eV on average and up to 0.5, 32 changes of volume by 0.6 Å³ and up to 3.8, with transition metals' the worst, and 18 bindings with a vacancy by 0.07 eV and up to 0.2, and all three heats at saturation were 0.3 to 0.7 eV too high; no compound was checked."}, "notes": ["One atom of Cu took the place of one of Sc or S in a supercell of 55 atoms that repeats every 10.4 Å, and the atoms were relaxed in the fixed cell. Each of five unlike sites was calculated.", "An element's sites are numbered in the order in which the structure lists them."], "values": {"replaces": "Sc", "site": ["Sc", "4h", 0, 0.1655, 0.5], "heat_of_solution_from_its_element_eV": 1.15, "chemical_potential_of_the_replaced_atom_for_that_heat_from_its_element_eV": -2.12, "heat_of_solution_at_saturation_eV": 1.15, "change_of_volume_Å3_per_solute_atom": 4.0}, "structure": {"cell": {"a": 6.364, "b": 11.001, "c": 6.349, "beta": 109.54}, "sites": [["Sc", "2a", 0, 0, 0], ["Sc", "4g", 0, 0.3371, 0], ["Sc", "4h", 0, 0.1655, 0.5], ["S", "4i", 0.2494, 0, 0.7471], ["S", "8j", 0.2488, 0.1674, 0.2485]], "relaxed_in": "r²SCAN", "starting_structure": "a calculated one from the Alexandria database"}, "ground_state": {"method": "r²SCAN", "program": "dft", "energy_above_hull_meV_per_atom": 0, "magnetic_order": "none"}, "notes_on_the_results": {"notes": ["Its heat of solution on Sc3 is 1.15 eV, counted from fcc Cu (space group Fm-3m). That is for the growth of the host that favours the solute most, with a chemical potential, counted from the element at 0 K, of −2.12 eV for Sc, in equilibrium with solid Sc₃S₄ (structure by analogy). The heat would be 1.17 eV on Sc1, 1.18 eV on Sc2, 1.75 eV on S1 and 1.79 eV on S2, in the growth that favours each. So those differences needn't be site preferences. The Cu prefers the site of Sc3 to that of S1 by 1.42 eV where the host is grown poorest in Sc, and the site of S1 to that of Sc3 by 0.37 eV where it is poorest in S. None of the compounds of Cu that were calculated would form first in that growth, so the heat at saturation is the same. The higher the heat at saturation, the less dissolves.", "With the Cu on Sc3, relaxing moves the nearest atoms: 6 S by 0.04 Å outwards on average. The Cu ends 1.08 Å off the site, and as nearest neighbours has 3 S at 2.20 to 2.25 Å. By the cell's stress and the host's bulk modulus, each atom of Cu would swell the crystal by 4.0 Å³, or 21% of a mean atom's volume. The Cu has next to no moment.", "On Sc1 the Cu would change the volume by +3.7 Å³, ends 1.00 Å off the site, and has 3 S at 2.23 to 2.27 Å. On Sc2 it would change the volume by +2.3 Å³, ends 0.93 Å off the site, and has 3 S at 2.26 Å. On S1 it would change the volume by +1.5 Å³, and has 5 Sc at 2.56 to 2.66 Å. On S2 it would change the volume by +1.1 Å³, and has 5 Sc at 2.61 to 2.68 Å.", "No site between the atoms was calculated. Each cell was relaxed again after the Cu had been pushed 0.3 Å off its place, so that no symmetry could hold it. That lowered the cell's energy by 0.13 eV for the lone Cu on Sc3, 0.17 eV for the lone Cu on Sc1 and 0.08 eV for the lone Cu on Sc2, and the results above are for those forms. A lower form may still have been missed. Zero-point motion and the entropy of vibrations are left out."]}, "run_times": {"this_property": ["Choice of a supercell: 3 s on 16 vCPUs (AMD EPYC).", "r²SCAN single point, 19 runs: from 17 s (11 atoms, 720 k-points) to 5.2 min (55 atoms, 144 k-points) on 16 vCPUs, summing to 42 min.", "r²SCAN relaxation in a fixed cell, 18 runs (55 atoms, 18 k-points): from 33 s (4 steps) to 2.8 min (7 steps) on 16 vCPUs (Intel Xeon), summing to 21 min.", "Together these used 17 vCPU-hours.", "Its runs, timed or not, include those on the perfect crystal, but not any shared ones behind its elements' energies and its competing phases."]}}